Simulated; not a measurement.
{"formula": "La9Al3O2", "space_group": "P-3m1", "property": "electric field gradients and quadrupole couplings", "method": {"name": "r²SCAN", "program": "dft", "known_error": "In our tests on 74 crystals, 83 quadrupole couplings of various elements lay typically 10% from the measured ones, and within 25% four times in five, though small ones can be far off."}, "notes": ["The gradients are for atoms at rest. Vzz is the tensor's principal value of largest size. A coupling is the size of eQVzz/h, for the isotope's tabulated quadrupole moment Q (Stone, IAEA, INDC(NDS)-0833, 2021). A site's number counts its element's sites in the structure's order."], "caution": "Some of these results are doubtful; see the notes after them.", "values": {"sites": {"La1": {"Vzz_1e21_V_per_m2": -13.9, "asymmetry": 0.03, "isotope": "139La", "quadrupole_coupling_size_MHz": 69.3, "highest_NQR_line_MHz": 14.8}, "La2": {"Vzz_1e21_V_per_m2": -3.64, "asymmetry": 0.12, "isotope": "139La", "quadrupole_coupling_size_MHz": 18.1, "highest_NQR_line_MHz": 3.88}, "Al1": {"Vzz_1e21_V_per_m2": 0.12, "asymmetry": 0.0, "Vzz_axis": "along c", "isotope": "27Al", "quadrupole_coupling_size_MHz": 0.424, "highest_NQR_line_MHz": 0.127}, "Al2": {"Vzz_1e21_V_per_m2": -0.05, "asymmetry": 0.0, "Vzz_axis": "along c", "isotope": "27Al", "quadrupole_coupling_size_MHz": 0.183, "highest_NQR_line_MHz": 0.055}, "O": {"Vzz_1e21_V_per_m2": 0.01}}}, "structure": {"cell": {"a": 7.141, "c": 8.758}, "sites": [["La", "3e", 0.5, 0, 0], ["La", "6i", 0.1682, 0.8318, 0.3327], ["Al", "1a", 0, 0, 0], ["Al", "2d", "1/3", "2/3", 0.6661], ["O", "2d", "1/3", "2/3", 0.1607]], "relaxed_in": "r²SCAN", "starting_structure": "a guess, made by putting other elements into a known structure and scaling its cell"}, "ground_state": {"method": "r²SCAN", "program": "dft", "energy_above_hull_meV_per_atom": 78, "magnetic_order": "none"}, "notes_on_the_results": {"notes": ["At Al2, a coarser mesh of k-points changes the gradient by 12%.", "By Löwdin's projections, Al1's p orbital along the axis of Vzz holds 0.78 electrons, and the two across it 0.78 each on average; Al2's p orbital along the axis of Vzz holds 0.78 electrons, and the two across it 0.78 each on average. These counts move charge from anions to cations, so they compare only between sites with like neighbours, and to about 0.03 electron. In our tests an imbalance of under 0.2 electron followed the gradient poorly.", "At La1, La2 and O, a coarser mesh of k-points may change the gradient by up to a quarter, or by 0.04 × 10²¹ V/m² where it is small.", "At O the asymmetry comes out as 0.00, and 17O's coupling and highest NQR line as 0.0063 and 0.0019 MHz. Only Vzz is given as a value, and it shows only that the gradient is near zero, since in a metal so small a one may be mostly the k-mesh's noise."]}, "run_times": {"this_property": ["r²SCAN single point with electric field gradients, 2 runs (14 atoms): 9 s (288 k-points) and 12 s (486 k-points) on 16 vCPUs (AMD EPYC).", "r²SCAN single point (14 atoms, 288 k-points): 7 s on 16 vCPUs (AMD EPYC).", "Together these used 7.5 vCPU-minutes."]}}